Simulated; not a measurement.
{"formula": "SrTaSbO6", "space_group": "P-31c", "property": "Seebeck coefficient against doping and temperature", "of": {"carriers": "holes"}, "method": {"name": "Boltzmann equation at a constant relaxation time, on HSE06's bands with spin–orbit coupling, as our own script fitted them to its levels and r²SCAN's", "program": "The DFT code and BoltzTraP2 26.3.1", "known_error": "In our only tests with gaps over 1 eV in r²SCAN, on three oxides and TiCoSb, whose gaps reach 2.2 eV, it fell short of all 14 measured coefficients, typically by a third. Our checks add no k-points between the lines that a note describes, so a value can occasionally be off by several times what they show, above all where many bands cross near an edge, as in a supercell."}, "notes": ["Each mass is that of one parabolic band with as many holes and the same conductivity or Seebeck coefficient.", "The values without an axis are for grains of all orientations side by side.", "While one sign of carrier conducts, the coefficient depends on how the relaxation time changes with energy, and not on its length. The second set of values has scattering in proportion to the density of states, which in doped crystals missed measurements by more, nearly always falling short, and sometimes had the wrong sign.", "The highest power factor is sought among the dopings of 10¹⁷ to 10²¹ per cm³ that give the coefficient the carriers' own sign, and leave the Fermi level within 0.5 eV of the gap.", "Doping only moves the Fermi level in the static crystal's bands, which is crude at 10²¹ per cm³. Phonon drag and polarons are left out, and whether the crystal can be so doped or so heated isn't calculated.", "The remaining notes are on the crystal's structure and ground state.", "In a wide-gap oxide of Ti, V, Nb, Ta, Mo or W, the gap in r²SCAN is typically 0 to 15% below the measured edge of absorption, by our tests."], "caution": "Some of these results are doubtful; see the notes after them.", "structure": {"cell": {"a": 5.327, "c": 10.643}, "sites": [["Sr", "2b", 0, 0, 0], ["Ta", "2c", "1/3", "2/3", 0.25], ["Sb", "2d", "2/3", "1/3", 0.25], ["O", "12i", -0.0009, 0.3812, 0.1468]], "relaxed_in": "r²SCAN", "starting_structure": "a calculated one from the Alexandria database"}, "values": {"net_doping_per_cm3": [1e+18, 1e+19, 1e+20, 1e+21], "seebeck_coefficient_microvolt_per_K": {"300 K": [798, 599, 401, 209], "600 K": [863, 665, 466, 269], "900 K": [895, 696, 498, 300]}, "seebeck_coefficient_with_scattering_by_density_of_states_microvolt_per_K": {"300 K": [757, 558, 361, 176], "600 K": [842, 644, 446, 250], "900 K": [881, 682, 484, 287]}, "seebeck_coefficient_by_axis_microvolt_per_K": {"a": {"300 K": [795, 596, 398, 203], "600 K": [861, 662, 464, 267], "900 K": [898, 700, 502, 304]}, "c": {"300 K": [null, null, null, null], "600 K": [null, null, null, null], "900 K": [null, null, null, null]}}, "conductivity_over_relaxation_time_1e18_per_ohm_m_s": {"300 K": [0.0032, 0.032, 0.32, null], "600 K": [null, null, null, null], "900 K": [null, null, null, null]}, "conductivity_over_relaxation_time_by_axis_1e18_per_ohm_m_s": {"a": {"300 K": [0.0031, 0.031, 0.31, 2.8], "600 K": [0.0022, 0.022, 0.21, 2.1], "900 K": [0.0018, 0.017, 0.17, 1.7]}, "c": {"300 K": [null, null, null, null], "600 K": [null, null, null, null], "900 K": [null, null, null, null]}}, "fermi_level_below_the_valence_band_top_eV": {"300 K": [-0.18, -0.13, -0.07, 0.0], "600 K": [-0.42, -0.3, -0.18, -0.06], "900 K": [-0.67, -0.49, -0.32, -0.13]}, "conductivity_mass_in_electron_masses": {"300 K": [8.7, 8.7, 8.8, null], "600 K": [null, null, null, null], "900 K": [null, null, null, null]}, "seebeck_mass_in_electron_masses": {"300 K": [11, 11, 11, 10], "600 K": [8.8, 8.8, 8.7, 8.5], "900 K": [7.5, 7.5, 7.4, 7.3]}, "highest_power_factor_over_relaxation_time_1e10_W_per_m_K2_s": {"300 K": null, "600 K": null, "900 K": null}, "doping_at_that_power_factor_per_cm3": {"300 K": null, "600 K": null, "900 K": null}, "seebeck_coefficient_at_that_power_factor_microvolt_per_K": {"300 K": null, "600 K": null, "900 K": null}, "gap_of_these_bands_eV": 4.85}, "ground_state": {"method": "r²SCAN", "program": "dft", "energy_above_hull_meV_per_atom": 54, "magnetic_order": "none"}, "notes_on_the_results": {"notes": ["The holes are so heavy that they may hop rather than move in bands, which the calculation assumes.", "The bands are r²SCAN's, corrected by a fit to HSE06's own levels at 38 k-points. Near the edges the fit misses a point that is left out of it by about 4 meV, on average.", "The bands have a gap of 4.85 eV, against a gap of 3.77 eV in r²SCAN with spin–orbit coupling.", "Within 0.3 eV of their top, the valence bands have maxima at M (3 valleys), at Γ (one valley, 0.07 eV lower), at L (one valley, 0.07 eV lower), at Γ (one valley, 0.09 eV lower) and further off at other points. Valleys with a barrier of under 15 meV between them count as one. Where two bands cross, the interpolation can make the crossing look like a valley.", "The sums count the calculated bands' states within 1.2 eV of the band edges, with BoltzTraP2's limit on the Fermi function's argument (fd._FD_XMAX) set to 60. For the second set, our script finds the mean squared velocity at each energy in bins of 0.005 meV, on up to eight randomly shifted k-meshes.", "BoltzTraP2 interpolated the bands from 109 k-points that symmetry leaves distinct, and misses further points near the edges by about 5 meV. The crystal's lattice planes lie up to 10.6 Å apart, so each k-point near a band edge was put on a line of 16 across the zone, at right angles to those planes. As a check, the sums were repeated with lines of half as many, and with a Fourier series that is smoother from one line to the next, each time with other random shifts. That changes the given tables of Seebeck coefficients and conductivities by 5% or less, with a coefficient's size taken as at least 86 μV/K and at most 500. Any that it changes by over 5%, or doesn't give, is null, as is an axis's coefficient wherever its conductivity is. So is any mass or power factor that rests on one, or itself changes by over 10%, or whose best doping isn't settled."]}, "run_times": {"this_property": ["r²SCAN+SOC single point with band energies, 4 runs (18 atoms, 48 k-points): from 8 s (bands at 8 k-points) to 41 s (bands at 47 k-points) on 16 vCPUs, summing to 86 s.", "Gaussian-process model of a hybrid's correction to the bands, 3 runs: 1 s each on 4 vCPUs (AMD EPYC), summing to 3 s.", "HSE06+SOC single point with band energies, 4 runs (18 atoms, 32 k-points, light settings): from 2.4 min to 5.8 min (both of those: bands at 9 k-points) on 32 vCPUs (Intel Xeon), summing to 14 min.", "r²SCAN+SOC single point with band energies (18 atoms, 48 k-points, bands at 80 k-points): 95 s on 16 vCPUs (Intel Xeon).", "BoltzTraP2, band interpolation and Boltzmann transport, 3 runs (18 atoms, 18 bands): from 26 s (109 irreducible k-points) to 29 s (57 irreducible k-points) on 4 vCPUs (AMD EPYC), summing to 83 s.", "BoltzTraP2, band interpolation and search for valleys (18 atoms, 18 bands, 35 irreducible k-points): 3 s on 4 vCPUs (AMD EPYC).", "Together these used 8.5 vCPU-hours."]}}